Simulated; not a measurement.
{"reaction": "Re(CO)5 → Re(CO)4 + CO", "what": "Loss of CO from pentacarbonylrhenium as a neutral molecule, in the gas", "ligands": {"CO": "carbonyl"}, "about": "Each species is calculated as one uncharged molecule in vacuum, in its lowest form found, whatever its form in a real solid, liquid or vapour. Molecules are chosen to fill series, and some have never been made.", "series": ["Loss of CO from M(CO)5 as a neutral molecule, in the gas"], "method": {"program": "Our DFT code, in Gaussian basis sets, with all electrons and scalar relativity (X2C).", "structures": "Shapes, conformers and spins were searched with the learned potential OrbMol-v2. The lowest few of each spin were then relaxed in PBE0-D3(BJ), which also gave the harmonic vibrations. That used x2c-TZVPPall on C and H, and the energies' basis on other atoms.", "energies": "Single points on those structures, each with a search for lower electronic states, in x2c-TZVPPall (quadruple zeta from K on) with added diffuse functions, and with no counterpoise correction. Open shells are unrestricted, and so is a singlet where that lowers it. Each species has the spin that is lowest in ωB97M-V, which is the main method. ωB97M(2) is a double hybrid. Its second-order term can fail badly for a partly filled d shell, above all in the first row.", "CCSD(T)": "On restricted Hartree–Fock orbitals, in x2c-TZVPPall, plus MP2's change on going to x2c-QZVPPall with added diffuse functions. Hf to Hg instead have cc-pwCVTZ-PP and cc-pwCVQZ-PP, with core potentials. The valence is correlated, with any shells just under it, and the rest is frozen. It isn't extrapolated to a complete basis. Where CCSD(T)'s reference wasn't Hartree–Fock's lowest determinant, both runs of MP2 kept that reference, by maximum overlap. ", "ωB97M-V in PySCF": "A repeat in a second code, PySCF, on the same structures, in def2-TZVPPD, which has core potentials beyond Kr and otherwise no relativity.", "thermal_terms": "An ideal gas at 1 bar, of rigid rotors with PBE0-D3(BJ)'s unscaled harmonic vibrations. The entropy of modes under about 100 cm⁻¹ is damped by Grimme's formula. Only one conformer counts, so entropies and free energies of floppy molecules are rough. All the methods share these terms, and the spin–orbit shift.", "charges_and_bond_orders": "Intrinsic charges and spin populations come from our DFT code's own form of intrinsic atomic orbitals, and bond orders are Wiberg–Mayer indices in similar orbitals.", "spin_orbit_coupling": "Its shift is that of self-consistent two-component PBE0, in a triple-zeta basis with spin–orbit core potentials on heavy atoms. A light degenerate radical has its first-order lowering instead, and a free F, Cl or Br atom has its hydride's shift plus that lowering (an atom's from our DFT code's built-in PBE atom)."}, "check_against_measurements": "This reaction counts as unchecked, as the check had too few cases like it. On 25 measured binding enthalpies of neutral ligands (mostly CO on transition metals, and amines and ethers on group 13), ωB97M-V is off by a mean of 13 kJ/mol (12%), and misses the marks that were set beforehand.", "check_of_the_search": "Of 139 random reactions that were searched again, with 2.5 times the effort and other random starts, 0 of 263 species and 2 of 32 saddles came out over 4 kJ/mol lower. The largest fall in a barrier was 41 kJ/mol (13%). The reaction enthalpies moved by a mean of 0.1 kJ/mol (0.04%). That leaves out 1 whose repeat hadn't ended.", "doubts": ["Some of these results are doubtful; see the notes after them."], "products_less_reactants": {"enthalpy_at_298_K_kJ_per_mol": {"ωB97M-V": 204.2, "PBE0-D3(BJ)": 219.8, "r²SCAN-D4": 221.6, "ωB97M(2)": 213.1, "CCSD(T)": 200.3, "ωB97M-V in PySCF": 197.3}, "agreement": "The 6 values agree on its sign. They span 24 kJ/mol, or 12% of ωB97M-V's.", "its_parts_kJ_per_mol": {"ωB97M-V electronic energy": 217.4, "spin–orbit shift": -6.1, "PBE0-D3(BJ) zero-point energy": -9.9, "heating to 298 K": 2.8}, "PBE0-D3(BJ)_entropy_at_298_K_J_per_mol_K": 162, "ωB97M-V_Gibbs_energy_at_1_bar_kJ_per_mol": {"298 K": 156, "500 K": 122, "700 K": 89}, "D3(BJ)_dispersion's_part_of_PBE0's_value_kJ_per_mol": 9.0}, "the_broken_bond_in_PBE0-D3(BJ)": {"ligand": "CO", "distances_Å": {"Re–C": 1.99}, "bond_order": 0.85, "relaxed_force_constant_N_per_m": 274, "ligand's_intrinsic_charge_e": -0.09, "ligand's_Bader_charge_e": -0.24, "electronic_energy_to_part_the_unrelaxed_fragments_kJ_per_mol": 254, "their_relaxation_afterwards_kJ_per_mol": {"the rest": -19, "the ligand": -1}}, "ceilings_on_the_rate": {"method": "A rough ceiling, as no path was searched: the equilibrium constant, times the rate at which the two products would rejoin if every collision of hard spheres 5 Å across did so, and at most kT/h. A barrier to rejoining, a change of spin or the need to line up makes the real rate lower, perhaps by powers of ten. It's the forward rate alone, in the high-pressure limit, so a small molecule at a reactor's pressure can be far slower, and a surface far faster. The rates aren't checked against measurements, and an error of 10 kJ/mol changes one 8-fold at 300 °C. The methods share their entropies, whose error can be tenfold too, and isn't in the spread.", "200 °C": {"log10_of_the_rate_per_s": {"ωB97M-V": -4.1, "PBE0-D3(BJ)": -5.8, "r²SCAN-D4": -6.0, "ωB97M(2)": -5.1, "CCSD(T)": -3.6}, "spread_across_methods_in_powers_of_ten": 2.4, "in_ωB97M-V": {"set_by": "the products' parting", "ΔH_kJ_per_mol": 203, "log10_of_the_prefactor_of_exp(−ΔH/RT)_per_s": 18.3}}, "300 °C": {"log10_of_the_rate_per_s": {"ωB97M-V": -0.2, "PBE0-D3(BJ)": -1.6, "r²SCAN-D4": -1.7, "ωB97M(2)": -1.0, "CCSD(T)": 0.2}, "spread_across_methods_in_powers_of_ten": 1.9, "in_ωB97M-V": {"set_by": "the products' parting", "ΔH_kJ_per_mol": 202, "log10_of_the_prefactor_of_exp(−ΔH/RT)_per_s": 18.3}}, "400 °C": {"log10_of_the_rate_per_s": {"ωB97M-V": 2.6, "PBE0-D3(BJ)": 1.4, "r²SCAN-D4": 1.2, "ωB97M(2)": 1.9, "CCSD(T)": 2.9}, "spread_across_methods_in_powers_of_ten": 1.7, "in_ωB97M-V": {"set_by": "the products' parting", "ΔH_kJ_per_mol": 201, "log10_of_the_prefactor_of_exp(−ΔH/RT)_per_s": 18.2}}}, "species": [{"species": "Re(CO)5", "name": "pentacarbonylrhenium", "formula": "C5O5Re", "spin": "doublet", "⟨S²⟩_in_ωB97M-V": 0.758, "spins_tried": ["doublet", "quartet"], "starts_relaxed": {"by the learned potential": 22, "by DFT, until clearly higher": 4}, "in_PBE0-D3(BJ)": {"bonds_to_the_centre": [{"ligand": "CO", "count": 4, "distances_Å": {"Re–C": 1.99}, "bond_order": 0.85, "relaxed_force_constant_N_per_m": 274, "ligand's_intrinsic_charge_e": -0.09}, {"ligand": "CO", "count": 1, "distances_Å": {"Re–C": 1.908}, "bond_order": 1.09, "relaxed_force_constant_N_per_m": 376, "ligand's_intrinsic_charge_e": -0.08}], "angles_degrees": {"C–Re–C": [89, 95, 169]}, "centre's_charge_e": {"intrinsic": 0.42, "Bader": 1.19}, "centre's_intrinsic_spin_population": 0.33, "dipole_moment_D": 0.62, "highest_filled_level_eV": -5.99, "orbital_gap_eV": 2.3, "zero_point_energy_kJ_per_mol": 110.8, "entropy_at_298_K_J_per_mol_K": 446, "strongest_harmonic_infrared_bands_[cm⁻¹,km/mol]": [[417, 62], [605, 106], [615, 98], [2086, 1033], [2094, 3884]], "atoms_Å": "Re 0.000 0.000 0.000; C -1.432 -1.241 -0.609; O -2.253 -1.944 -0.964; C 1.252 -0.836 -1.302; O 1.965 -1.307 -2.054; C 1.324 1.452 0.314; O 2.078 2.288 0.485; C -1.360 1.047 1.007; O -2.141 1.651 1.574; C 0.545 -1.066 1.486; O 0.871 -1.705 2.376"}}, {"species": "Re(CO)4", "name": "tetracarbonylrhenium", "formula": "C4O4Re", "spin": "doublet", "⟨S²⟩_in_ωB97M-V": 0.76, "spins_tried": ["doublet", "quartet"], "starts_relaxed": {"by the learned potential": 22, "by DFT, until clearly higher": 4}, "in_PBE0-D3(BJ)": {"bonds_to_the_centre": [{"ligand": "CO", "count": 2, "distances_Å": {"Re–C": 1.887}, "bond_order": 1.24, "relaxed_force_constant_N_per_m": 345, "ligand's_intrinsic_charge_e": -0.1}, {"ligand": "CO", "count": 2, "distances_Å": {"Re–C": 1.987}, "bond_order": 0.9, "relaxed_force_constant_N_per_m": 260, "ligand's_intrinsic_charge_e": -0.1}], "angles_degrees": {"C–Re–C": [92, 99, 173]}, "centre's_charge_e": {"intrinsic": 0.41, "Bader": 1.09}, "centre's_intrinsic_spin_population": 0.39, "dipole_moment_D": 2.75, "highest_filled_level_eV": -5.78, "orbital_gap_eV": 2.11, "zero_point_energy_kJ_per_mol": 87.5, "entropy_at_298_K_J_per_mol_K": 411, "strongest_harmonic_infrared_bands_[cm⁻¹,km/mol]": [[412, 58], [464, 56], [2035, 1761], [2063, 766], [2074, 2115]], "atoms_Å": "Re 0.000 0.000 0.000; C 0.681 -1.755 0.124; O 1.170 -2.784 0.266; C 1.085 0.385 -1.620; O 1.693 0.609 -2.558; C 1.228 0.879 1.133; O 2.024 1.315 1.836; C -1.278 -0.312 1.489; O -2.024 -0.487 2.333"}}, {"species": "CO", "name": "carbon monoxide", "formula": "CO", "smiles": "[C-]#[O+]", "spin": "singlet"}], "notes_on_the_results": {"doubts": ["Our DFT code warned of Re(CO)4 in CCSD(T) (reference not lowest), so that method's value is less sure."]}, "run_times": ["search over shapes, conformers and spins, with the learned potential OrbMol-v2, 3 runs (2 to 11 atoms): 11 to 60 s each on 4 vCPUs (AMD EPYC, Intel Xeon).", "PBE0-D3(BJ) relaxations and vibrations, in our DFT code, 2 runs (9 to 11 atoms): 1,060 to 1,449 s each on 8 vCPUs (AMD EPYC).", "single points in four functionals, with PBE0's charges and bond orders, in our DFT code, 2 runs (9 to 11 atoms): 106 to 243 s each on 8 vCPUs (AMD EPYC).", "PBE0-D3(BJ) relaxations and vibrations, in our DFT code (2 atoms): 6 s on 4 vCPUs (AMD EPYC).", "single points in four functionals, with PBE0's charges and bond orders, in our DFT code (2 atoms): 9 s on 4 vCPUs (AMD EPYC).", "PBE0 single points without and with spin–orbit coupling, in our DFT code (11 atoms): 29 s on 8 vCPUs (AMD EPYC).", "CCSD(T) in a triple-zeta basis, and MP2 in a quadruple-zeta one, in our DFT code (11 atoms): 67 s on one H200.", "PBE0 single points without and with spin–orbit coupling, in our DFT code, 2 runs (2 to 9 atoms): 3 to 105 s each on 4 vCPUs (AMD EPYC).", "CCSD(T) in a triple-zeta basis, and MP2 in a quadruple-zeta one, in our DFT code, in which at least one calculation stopped for want of memory, 2 runs (9 atoms): 276 to 370 s each on 16 vCPUs (AMD EPYC).", "CCSD(T) in a triple-zeta basis, and MP2 in a quadruple-zeta one, in our DFT code, 2 runs (9 atoms): 1,477 to 1,804 s each on 32 vCPUs (AMD EPYC, Intel Xeon).", "CCSD(T) in a triple-zeta basis, and MP2 in a quadruple-zeta one, in our DFT code (2 atoms): 3 s on 4 vCPUs (AMD EPYC).", "PBE0-D3(BJ) single points of the two unrelaxed fragments, in our DFT code (9 atoms): 32 s on 4 vCPUs (AMD EPYC)."]}